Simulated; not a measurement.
{"property": "hyperfine couplings of a paramagnetic defect, as ESR and ENDOR would see them", "host": "α-Al₂O₃", "formula": "Al2O3", "defect": "Pb on a site of Al", "symbol": "Pb_Al", "charge": 0, "spin_S": "1/2", "method": "Every coupling is calculated by DFT, and not measured, in the plane-wave PAW program VASP 6.6.1 (a patched build), with the tensors as in Szász, Hornos, Marsman and Gali (Phys. Rev. B 88, 075202). Each is under its method's name: the screened hybrid HSE06; DD-PBE0, an unscreened hybrid with a share of 1/ε∞ = 0.322 of exact exchange (with ε∞ from r²SCAN in our DFT code); the meta-GGA r²SCAN; or the GGA PBEsol. With less exact exchange a trapped carrier tends to spread further. The cell has 190 sites, on r²SCAN's lattice from our DFT code, with the Γ point alone, a cutoff of 400 eV and the PAW files Al_GW, O and Pb_d. The starting structure and the spin came from an earlier search over sites, shapes and spins, in r²SCAN and HSE06 in our DFT code. HSE06 relaxed it at that spin, aiming at forces under 0.05 eV/Å. Each method was then made self-consistent at that one structure and spin, from HSE06's orbitals. The contact term includes VASP's perturbative term for the core's polarisation at O, which VASP finds with a GGA's potential in every method. It leaves out the frozen core's polarisation at Al and Pb. The calculation is scalar-relativistic, with no spin–orbit coupling, and so has no g shift and no orbital term. It has no vibrations either. Nuclear spins, moments and abundances are from EasySpin's table, after Stone (IAEA INDC(NDS)-0658 and 0650).", "lab_check": "For nuclei other than transition-metal guests' own, the method passed its check against 73 measured couplings of 45 centres: HSE06's median error in a coupling's size was 7%, with 65 within 30%. DD-PBE0's was 7%, r²SCAN's 10% and PBEsol's 19%. HSE06's median error in 16 measured quadrupole couplings' sizes was 8%, and 58 of 71 centres had the point group of their source's model. Signs weren't checked, and many of the measured values were read from abstracts or from others' tables. Another 8 measured centres have no finished calculation.", "known_error": "In tests in HSE06 on a few centres, the largest coupling of the atom with the most spin changed by up to 7% in a cell twice as large (5 centres, in SiC, AlN, Si₃N₄ and HfO₂), by up to 3% with a higher cutoff and finer grids (9 centres), and by under 1% when relaxed further (10). In the first two of those tests, weaker couplings changed by up to 11% and 6%. All of those were at the Γ point. For five more centres in smaller cells of InGaZnO₄, In₂O₃ and ZnO, three of them at a mean-value point, the higher cutoff and finer grids changed none by over 4%. In narrower gaps the spin reaches further, and the errors are larger: for Se⁺ in Si, in PBEsol, 512 sites on a mesh changed the nearest Si's coupling by about 20%, and a weaker one by over a factor of two. Each PAW file was tested on a few small radicals or free ions, against all-electron X2C in PySCF in the same functional, with the coupling's operator by our own code. Each isotope below has VASP's error in a for the worst test with s-like spin, and for the worst with pure p or d spin, whose a comes from polarisation alone, where there was such a test. Those errors are percentages of the all-electron HSE06 value, and a positive one lies on the side away from zero. With p or d spin, much of r²SCAN's and PBEsol's difference from HSE06 in a is this error in the core's treatment, so b and the atoms' spins compare the functionals more fairly. The field gradients weren't tested in that way. Quadrupole couplings of B, Zn, Ga, Ge and In may be somewhat off. Searching 47 defects again, with three times the random moves, found a state that was over 0.1 eV lower at 5 of their 154 stable charges (3%), all in oxides.", "definitions": "Couplings are for H = S·A·I, with the state's whole spin S, and include the sign of the isotope's magnetic moment. The isotropic part a is the contact term. The axial part b is half of the dipolar principal value of largest size, so an axial tensor has a + 2b along its axis and a − b across it. At g = 2, 28.0 MHz splits a line by 1 mT. Vzz is the electric field gradient's principal value of largest size, and η is |Vxx − Vyy|/|Vzz|. In the methods other than HSE06, b and Vzz are from the principal values whose axes lie nearest to HSE06's. An atom's spin is the net spin, in electrons, of all the space that is nearer to it than to any other atom, so a vacancy's is shared among its neighbours. The parts by angular momentum are those within its PAW sphere, which misses much of a diffuse orbital and can take in some of a neighbour's. Places are in Å from the defect's middle. They and the axes are in the Cartesian frame of the primitive cell below. A small v is a vacancy.", "notes": ["The quadrupole coupling of Al may be somewhat too small, through its PAW file."], "structure_in_HSE06": {"in_words": "One Pb lies 0.33 Å from a 6-fold site of Al, with 6 O at 2.10 to 2.33 Å.", "atoms_as_element_x_y_z_spin": ["Pb 0.00 0.00 0.00 0.34", "O -1.11 -1.70 0.54 0.15", "O -0.92 1.81 0.54 0.15", "O 2.03 -0.11 0.54 0.15", "O -1.54 -0.05 -1.74 0.04", "O 0.82 -1.30 -1.74 0.04", "O 0.72 1.36 -1.74 0.04"]}, "spin_on_all_atoms_by_element": {"HSE06": {"Al": 0.0, "O": 0.66, "Pb": 0.34}, "DD-PBE0": {"Al": -0.01, "O": 0.66, "Pb": 0.35}, "r²SCAN": {"Al": 0.0, "O": 0.68, "Pb": 0.33}, "PBEsol": {"Al": 0.01, "O": 0.69, "Pb": 0.3}}, "isotopes": {"²⁰⁷Pb": {"I": "1/2", "γ/2π_MHz/T": 9.034, "natural_abundance_percent": 22.1, "tests_on_radicals": {"with s-like spin": {"all_electron_a_in_HSE06_MHz": 6962, "VASP's_error_percent": {"HSE06": 10, "r²SCAN": 14, "PBEsol": 14}}, "with pure p spin": {"all_electron_a_in_HSE06_MHz": 895, "VASP's_error_percent": {"HSE06": 6, "r²SCAN": 21, "PBEsol": 16}}, "VASP's_error_in_b_in_HSE06_percent": 4}}, "¹⁷O": {"I": "5/2", "γ/2π_MHz/T": -5.774, "Q_barn": -0.0256, "natural_abundance_percent": 0.038, "tests_on_radicals": {"with s-like spin": {"all_electron_a_in_HSE06_MHz": -275, "VASP's_error_percent": {"HSE06": 3, "r²SCAN": 15, "PBEsol": 6}}, "with pure p spin": {"all_electron_a_in_HSE06_MHz": -58.8, "VASP's_error_percent": {"HSE06": 5, "r²SCAN": 69, "PBEsol": 19}}, "VASP's_error_in_b_in_HSE06_percent": 2}}, "²⁷Al": {"I": "5/2", "γ/2π_MHz/T": 11.103, "Q_barn": 0.1466, "natural_abundance_percent": 100.0, "tests_on_radicals": {"with s-like spin": {"all_electron_a_in_HSE06_MHz": 640, "VASP's_error_percent": {"HSE06": -1, "r²SCAN": -5, "PBEsol": 0}}, "with pure p spin": {"all_electron_a_in_HSE06_MHz": -118, "VASP's_error_percent": {"HSE06": 4, "r²SCAN": 11, "PBEsol": -4}}, "VASP's_error_in_b_in_HSE06_percent": 0}}}, "about_the_shells": "No symmetry was imposed on the runs. The approximate point group has those of the crystal's operations that keep the nearby atoms within 0.07 Å (0.2 Å in a flexible network, if its bonds match), and the main spins and their couplings within 15%, in HSE06 or on a mesh if one was run. Spins and tensors are averaged over it, since the supercell and its k-point often have less symmetry than the defect. Where they split like nuclei by more than that, the group found is too low. A shell is the nuclei of one element that lie about as far from the defect's middle and whose principal values match within about 5% of the largest, by symmetry or by chance. Its values are their mean, and its place, neighbours and axis are those of one of them. Only the defect's own atoms, those with the most spin and the most strongly coupled are given, and none that lies nearly as close to the defect's image in the next cell. The values are for one frozen structure, whose spin can be gathered on fewer atoms than ESR finds. A real centre that hops or tunnels between like distortions shows their average, and one on another of the host's sites may differ.", "approximate_point_group": "C3", "shells": [{"nucleus": "²⁰⁷Pb", "count": 1, "role": "the defect's own and the one with the most spin in HSE06", "place_Å": "0.00 0.00 0.00", "neighbours": "6 O at 2.10 to 2.33 Å", "spin_on_each_atom": {"HSE06": 0.34, "DD-PBE0": 0.348, "r²SCAN": 0.326, "PBEsol": 0.305}, "spin_in_its_sphere_in_HSE06": {"s": 0.34, "p": -0.017, "d": 0.004}, "isotropic_a_MHz": {"HSE06": 42452, "DD-PBE0": 43571, "r²SCAN": 41990, "PBEsol": 37701}, "axial_b_MHz": {"HSE06": 43.4, "DD-PBE0": 48.1, "r²SCAN": 38.8, "PBEsol": 26.4}, "principal_values_in_HSE06_MHz": [42539, 42409, 42409]}, {"nucleus": "¹⁷O", "count": 3, "place_Å": "-0.92 1.81 0.54", "from_the_nearest_atom_with_the_most_spin_Å": 2.1, "neighbours": "3 Al at 1.81 to 1.94 Å and 1 Pb at 2.10 Å", "spin_on_each_atom": {"HSE06": 0.154, "DD-PBE0": 0.155, "r²SCAN": 0.155, "PBEsol": 0.152}, "spin_in_its_sphere_in_HSE06": {"s": 0.011, "p": 0.134}, "isotropic_a_MHz": {"HSE06": -92.4, "DD-PBE0": -97.7, "r²SCAN": -93.5, "PBEsol": -75.6}, "core's_part_of_a_in_HSE06_MHz": 22.2, "axial_b_MHz": {"HSE06": -27.6, "DD-PBE0": -28.0, "r²SCAN": -27.6, "PBEsol": -25.9}, "principal_values_in_HSE06_MHz": [-148, -64.8, -64.7], "axis_of_b_in_HSE06": "-0.43 0.90 0.13", "quadrupole_coupling_eQVzz/h_MHz": {"HSE06": 1.98, "DD-PBE0": 1.98, "r²SCAN": 1.9, "PBEsol": 1.86}, "η_in_HSE06": 0.36}, {"nucleus": "¹⁷O", "count": 3, "place_Å": "-1.54 -0.05 -1.74", "from_the_nearest_atom_with_the_most_spin_Å": 2.33, "neighbours": "3 Al at 1.84 to 1.96 Å and 1 Pb at 2.33 Å", "spin_on_each_atom": {"HSE06": 0.044, "DD-PBE0": 0.043, "r²SCAN": 0.046, "PBEsol": 0.048}, "spin_in_its_sphere_in_HSE06": {"s": 0.003, "p": 0.036}, "isotropic_a_MHz": {"HSE06": -23.6, "DD-PBE0": -24.6, "r²SCAN": -24.5, "PBEsol": -20.4}, "core's_part_of_a_in_HSE06_MHz": 5.95, "axial_b_MHz": {"HSE06": -7.69, "DD-PBE0": -7.62, "r²SCAN": -7.87, "PBEsol": -7.83}, "principal_values_in_HSE06_MHz": [-39.0, -16.0, -15.9], "axis_of_b_in_HSE06": "0.52 0.16 0.84", "quadrupole_coupling_eQVzz/h_MHz": {"HSE06": 2.21, "DD-PBE0": 2.23, "r²SCAN": 2.06, "PBEsol": 2.0}, "η_in_HSE06": 0.87}, {"nucleus": "¹⁷O", "count": 3, "place_Å": "3.93 -1.44 0.49", "from_the_nearest_atom_with_the_most_spin_Å": 4.21, "neighbours": "4 Al at 1.81 to 2.01 Å", "spin_on_each_atom": {"HSE06": 0.008, "DD-PBE0": 0.007, "r²SCAN": 0.009, "PBEsol": 0.011}, "spin_in_its_sphere_in_HSE06": {"s": 0.001, "p": 0.006}, "isotropic_a_MHz": {"HSE06": -6.07, "DD-PBE0": -5.9, "r²SCAN": -6.98, "PBEsol": -6.96}, "core's_part_of_a_in_HSE06_MHz": 0.98, "axial_b_MHz": {"HSE06": -1.43, "DD-PBE0": -1.35, "r²SCAN": -1.63, "PBEsol": -1.71}, "principal_values_in_HSE06_MHz": [-8.92, -4.68, -4.6], "axis_of_b_in_HSE06": "0.74 -0.65 -0.18", "quadrupole_coupling_eQVzz/h_MHz": {"HSE06": -2.23, "DD-PBE0": -2.24, "r²SCAN": -2.14, "PBEsol": -2.07}, "η_in_HSE06": 0.92}, {"nucleus": "²⁷Al", "count": 3, "place_Å": "-2.47 1.41 1.39", "from_the_nearest_atom_with_the_most_spin_Å": 3.17, "neighbours": "6 O at 1.81 to 1.99 Å", "spin_on_each_atom": {"HSE06": -0.001, "DD-PBE0": -0.001, "r²SCAN": -0.001, "PBEsol": 0.0}, "spin_in_its_sphere_in_HSE06": {"s": -0.001}, "isotropic_a_MHz": {"HSE06": -4.82, "DD-PBE0": -5.04, "r²SCAN": -4.83, "PBEsol": -4.14}, "axial_b_MHz": {"HSE06": 0.38, "DD-PBE0": 0.37, "r²SCAN": 0.35, "PBEsol": 0.39}, "principal_values_in_HSE06_MHz": [-5.57, -4.83, -4.06], "quadrupole_coupling_eQVzz/h_MHz": {"HSE06": -4.18, "DD-PBE0": -4.21, "r²SCAN": -4.05, "PBEsol": -4.06}, "η_in_HSE06": 0.86}, {"nucleus": "²⁷Al", "count": 3, "place_Å": "-0.01 2.82 -0.85", "from_the_nearest_atom_with_the_most_spin_Å": 2.95, "neighbours": "6 O at 1.82 to 1.99 Å", "spin_on_each_atom": {"HSE06": -0.002, "DD-PBE0": -0.002, "r²SCAN": -0.002, "PBEsol": -0.001}, "spin_in_its_sphere_in_HSE06": {"s": -0.001, "p": -0.001}, "isotropic_a_MHz": {"HSE06": -4.35, "DD-PBE0": -4.45, "r²SCAN": -4.46, "PBEsol": -4.29}, "axial_b_MHz": {"HSE06": 0.35, "DD-PBE0": 0.35, "r²SCAN": 0.33, "PBEsol": 0.33}, "principal_values_in_HSE06_MHz": [-4.89, -4.51, -3.66], "axis_of_b_in_HSE06": "0.07 0.90 -0.44", "quadrupole_coupling_eQVzz/h_MHz": {"HSE06": -3.04, "DD-PBE0": -3.07, "r²SCAN": -2.92, "PBEsol": -2.93}, "η_in_HSE06": 0.67}, {"nucleus": "²⁷Al", "count": 3, "place_Å": "-0.03 2.82 1.85", "from_the_nearest_atom_with_the_most_spin_Å": 3.37, "neighbours": "6 O at 1.83 to 2.01 Å", "spin_on_each_atom": {"HSE06": 0.0, "DD-PBE0": -0.001, "r²SCAN": -0.001, "PBEsol": 0.0}, "isotropic_a_MHz": {"HSE06": -3.58, "DD-PBE0": -3.8, "r²SCAN": -3.56, "PBEsol": -2.88}, "axial_b_MHz": {"HSE06": 0.43, "DD-PBE0": 0.43, "r²SCAN": 0.42, "PBEsol": 0.43}, "principal_values_in_HSE06_MHz": [-4.24, -3.79, -2.71], "axis_of_b_in_HSE06": "0.40 0.63 0.67", "quadrupole_coupling_eQVzz/h_MHz": {"HSE06": -6.17, "DD-PBE0": -6.22, "r²SCAN": -5.96, "PBEsol": -5.99}, "η_in_HSE06": 0.28}, {"nucleus": "²⁷Al", "count": 1, "place_Å": "0.00 0.00 -2.96", "from_the_nearest_atom_with_the_most_spin_Å": 2.96, "neighbours": "6 O at 1.88 to 1.96 Å", "spin_on_each_atom": {"HSE06": -0.001, "DD-PBE0": -0.001, "r²SCAN": -0.001, "PBEsol": -0.001}, "isotropic_a_MHz": {"HSE06": -2.72, "DD-PBE0": -2.71, "r²SCAN": -2.93, "PBEsol": -2.87}, "axial_b_MHz": {"HSE06": 0.38, "DD-PBE0": 0.38, "r²SCAN": 0.36, "PBEsol": 0.34}, "principal_values_in_HSE06_MHz": [-3.1, -3.1, -1.97], "axis_of_b_in_HSE06": "0.00 0.00 1.00", "quadrupole_coupling_eQVzz/h_MHz": {"HSE06": 2.07, "DD-PBE0": 2.1, "r²SCAN": 1.94, "PBEsol": 1.96}, "η_in_HSE06": 0.0}], "agreement_between_methods": {"about": "Each is against HSE06. The overlap is 1 − Σ|s − s′|/Σ(|s| + |s′|) over all atoms, and is 1 where their spins are the same. The counts and the mean are over the shells above that have a principal value of 5 MHz or more in HSE06, and the mean is of the changes' sizes, in the principal value whose axis lies nearest to that of HSE06's largest.", "DD-PBE0": {"overlap_of_the_atoms'_spins": 0.99, "shells_with_the_same_sign_of_a": "5 of 5", "same_strongest_shell": true, "mean_change_in_the_largest_principal_value_percent": 3}, "r²SCAN": {"overlap_of_the_atoms'_spins": 0.98, "shells_with_the_same_sign_of_a": "5 of 5", "same_strongest_shell": true, "mean_change_in_the_largest_principal_value_percent": 4}, "PBEsol": {"overlap_of_the_atoms'_spins": 0.96, "shells_with_the_same_sign_of_a": "5 of 5", "same_strongest_shell": true, "mean_change_in_the_largest_principal_value_percent": 12}}, "host_crystal": {"space_group": "R-3c", "primitive_cell_Å": ["-4.7596 0.0000 0.0000", "2.3798 -4.1219 0.0000", "-2.3798 1.3740 4.3321"], "supercell_matrix": [[-2, -3, -1], [0, 2, -1], [3, 0, -1]], "nearest_image_Å": 12.7}, "run_times": ["a rough start in PBEsol or PBEsol+U, an HSE06 relaxation, and the couplings in HSE06 and then in the three other methods, in VASP (190 atoms): 4,178 s on 16 vCPUs (AMD EPYC)."]}